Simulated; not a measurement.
{"formula": "Gd5Pt3", "space_group": "P6_3/mcm", "property": "Mössbauer parameters", "of": {"nucleus": "155Gd"}, "method": {"name": "r²SCAN", "program": "dft", "known_error": "In our tests its isomer shifts missed 17 measured ones by 0.02 mm/s on average, of a range of 0.7."}, "notes": ["The parameters are for atoms at rest. Velocities are for the γ ray of 86.5 keV. The coupling is eQVzz, for the ground level's tabulated quadrupole moment Q of +1270 mb (Stone, IAEA, INDC(NDS)-0833, 2021). A site's number counts its element's sites in the structure's order.", "The isomer shift is against a source in SmPd₃, from the density at the nucleus by a straight line that is fitted to the measured shifts of 17 sites. Thirteen of those sites are in closely related silicides, and none is in an oxide. In our tests on three metals, Vzz was 0.4 to 1.6 times the measured one.", "Spin–orbit coupling is left out, which can move the gradients at and beside Gd and Pt. In our tests it moved some heavy elements' by next to nothing, and Bi's in Bi₂Se₃ by over half.", "The gradients are those of the magnetic state, whose order, uneven filling of the orbitals or slight distortion can give a site a gradient or an asymmetry that the structure's symmetry forbids.", "The remaining notes are on the crystal's structure and ground state.", "r²SCAN can choose the wrong magnetic order in a metal."], "values": {"sites": {"Gd1": {"isomer_shift_mm_per_s": 0.03, "quadrupole_coupling_mm_per_s": 4.11, "Vzz_1e21_V_per_m2": 9.34, "asymmetry": 0, "Vzz_axis": "along c (towards a neighbouring Gd)"}, "Gd2": {"isomer_shift_mm_per_s": 0.11, "quadrupole_coupling_mm_per_s": -3.84, "Vzz_1e21_V_per_m2": -8.72, "asymmetry": 0.38, "Vzz_axis": "at right angles to c (towards a neighbouring Pt)"}}, "mean_isomer_shift_mm_per_s": 0.08}, "structure": {"cell": {"a": 8.469, "c": 6.4}, "sites": [["Gd", "4d", "1/3", "2/3", 0], ["Gd", "6g", 0.2555, 0, 0.25], ["Pt", "6g", 0.609, 0, 0.25]], "relaxed_in": "r²SCAN", "starting_structure": "a calculated one from the Open Quantum Materials Database"}, "ground_state": {"method": "r²SCAN", "program": "dft", "energy_above_hull_meV_per_atom": 38, "magnetic_order": "ferromagnetic"}, "notes_on_the_results": {"notes": ["No hyperfine field is given, since in our tests at Eu and Gd its contact part was 3 to 8 times the whole measured field."]}, "run_times": {"this_property": ["r²SCAN single point with electric field gradients, 2 runs (16 atoms, spin-polarised): 1.7 min (288 k-points) and 2.5 min (640 k-points) on 16 vCPUs (AMD EPYC)."]}}